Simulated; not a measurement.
{"formula": "WRu6Al5", "space_group": "Cmmm", "property": "electric field gradients and quadrupole couplings", "method": {"name": "r²SCAN", "program": "our DFT code", "known_error": "In our tests on 74 crystals, 83 quadrupole couplings of various elements lay typically 10% from the measured ones, and within 25% four times in five, though small ones can be far off."}, "notes": ["The gradients are for atoms at rest. Vzz is the tensor's principal value of largest size. A coupling is the size of eQVzz/h, for the isotope's tabulated quadrupole moment Q (Stone, IAEA, INDC(NDS)-0833, 2021). A site's number counts its element's sites in the structure's order.", "Spin–orbit coupling is left out, which can move the gradients at and beside W. In our tests it moved some heavy elements' by next to nothing, and Bi's in Bi₂Se₃ by over half.", "We haven't compared a gradient at W with measurement, so the known error doesn't cover it."], "caution": "Some of these results are doubtful; see the notes after them.", "structure": {"cell": {"a": 4.251, "b": 12.709, "c": 6.013}, "sites": [["W", "2a", 0, 0, 0], ["Ru", "4l", 0, 0.5, 0.2513], ["Ru", "8n", 0, 0.1666, 0.2513], ["Al", "2d", 0, 0, 0.5], ["Al", "4i", 0, 0.332, 0], ["Al", "4j", 0, 0.3344, 0.5]], "relaxed_in": "r²SCAN", "starting_structure": "a calculated one from the Alexandria database"}, "values": {"sites": {"W": {"Vzz_1e21_V_per_m2": -1.38, "asymmetry": 0.47}, "Ru1": {"Vzz_1e21_V_per_m2": 1.68, "asymmetry": 1.0, "isotope": "101Ru", "quadrupole_coupling_size_MHz": 18.7, "highest_NQR_line_MHz": 4.94}, "Ru2": {"Vzz_1e21_V_per_m2": 1.58, "asymmetry": 0.74, "isotope": "101Ru", "quadrupole_coupling_size_MHz": 17.6, "highest_NQR_line_MHz": 4.86}, "Al1": {"Vzz_1e21_V_per_m2": 0.3, "asymmetry": 0.47, "Vzz_axis": "along a", "isotope": "27Al", "quadrupole_coupling_size_MHz": 1.06, "highest_NQR_line_MHz": 0.305}, "Al2": {"Vzz_1e21_V_per_m2": -0.04}, "Al3": {"Vzz_1e21_V_per_m2": 0.06, "asymmetry": 0.38, "Vzz_axis": "along c", "isotope": "27Al", "quadrupole_coupling_size_MHz": 0.209, "highest_NQR_line_MHz": 0.061}}}, "ground_state": {"method": "r²SCAN", "program": "our DFT code", "energy_above_hull_meV_per_atom": 0, "magnetic_order": "none"}, "repeats": [{"of": "a calculation of field gradients", "report": ["Electric field gradients at Al, by VASP in r²SCAN, for the crystal at rest. Vzz is the tensor's principal value of largest size, in 10²¹ V/m², and η its asymmetry. C_Q is the size of eQVzz/h, for ²⁷Al, which has spin 5/2 and Q = +146.6 mb. Every atom is held where it was in our DFT code's calculation of the field gradients.", "Al1: Vzz = +0.26 along a and η = 0.71, so ²⁷Al has C_Q = 0.937 MHz and its highest NQR line at 0.260 MHz.", "Al2: Vzz = −0.065 along b and η = 0.56, so ²⁷Al has C_Q = 0.229 MHz and its highest NQR line at 0.065 MHz. A coarser mesh of k-points changes it by 11%.", "Al3: Vzz = +0.059 along c and η = 0.76, so ²⁷Al has C_Q = 0.209 MHz and its highest NQR line at 0.057 MHz. A coarser mesh of k-points changes it by 10%.", "Of these sites Al1 counts, since its gradient is the largest.", "Vzz at other sites: W −1.65, Ru1 +0.88 (with η = 0.84, so of unsure sign), Ru2 −0.98.", "Spin–orbit coupling is left out, which can move the gradients at and beside W.", "In our tests in r²SCAN, gradients of under 10²¹ V/m² differed between the two codes by 0.09 × 10²¹ or more at one site in ten.", "The number of sites follows from the structure, which the repeat holds, so it isn't checked."]}], "notes_on_the_results": {"notes": ["At Al2, a coarser mesh of k-points changes the gradient by 19%.", "At Al3, a coarser mesh of k-points changes the gradient by 9%.", "By Löwdin's projections, Al1's p orbital along the axis of Vzz holds 0.73 electrons, and the two across it 0.75 each on average; Al2's p orbital along the axis of Vzz holds 0.75 electrons, and the two across it 0.73 each on average; Al3's p orbital along the axis of Vzz holds 0.72 electrons, and the two across it 0.74 each on average. These counts move charge from anions to cations, so they compare only between sites with like neighbours, and to about 0.03 electron. In our tests an imbalance of under 0.2 electron followed the gradient poorly.", "At W, Ru1 and Ru2, a coarser mesh of k-points may change the gradient by up to a quarter, or by 0.04 × 10²¹ V/m² where it is small.", "At Al2 the asymmetry comes out as 0.88, with Vzz along b, and 27Al's coupling and highest NQR line as 0.129 and 0.035 MHz. Only Vzz is given as a value, and it shows only that the gradient is near zero, since in a metal so small a one may be mostly the k-mesh's noise.", "Where the asymmetry is near 1, Vzz's sign and axis say little."]}, "run_times": {"this_property": ["Our DFT code, r²SCAN single point with electric field gradients (12 atoms, 1,152 k-points): 10 s on 16 vCPUs (AMD EPYC).", "Our DFT code, r²SCAN single point with electric field gradients (12 atoms, 540 k-points): 19 s on 4 vCPUs (AMD EPYC).", "Our DFT code, r²SCAN single point (12 atoms, 540 k-points): 34 s on 4 vCPUs (AMD EPYC).", "Together these used 6.2 vCPU-minutes."]}}